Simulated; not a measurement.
{"formula": "ZnWN2", "space_group": "P6_3/mmc", "property": "point defect", "of": {"defect": "N on W's site"}, "method": {"name": "r²SCAN supercell at one k-point, searched from several starting structures in PBEsol, corrected for its size, and set against HSE06's band edges", "program": "VASP 6.6.1, with our DFT code for the band edges and the permittivity, and pydefect 0.10.1 for the correction"}, "notes": ["Charges from +1 to −3 were calculated, in a supercell of 96 atoms whose images lie 10.1 Å apart. There, at one mean-value k-point, away from Γ, VASP relaxed 20 defect structures with PBEsol, and then, with r²SCAN, the best at each charge that the defect held. A relaxation stops, often at its first step in the second functional, once it is predicted to gain under 4 meV more in the first or 8 meV in the second, and that gain is counted. One that runs out of steps may have up to 50 meV left. The size correction (after Kumagai and Oba) uses a static permittivity of 18 to 36 by axis.", "Only the nearest neighbours are listed, so longer bonds may be left out."], "caution": "Some of these results are doubtful; see the notes after them.", "values": {"host_band_gap_eV": 0.96, "stable_charges": [0, -1, -2, -3], "transition_levels": [{"charges": "0/-1", "above_valence_band_eV": 0.01, "below_conduction_band_eV": 0.95, "kind": "shallow acceptor"}, {"charges": "-1/-2", "above_valence_band_eV": 0.1, "below_conduction_band_eV": 0.86}, {"charges": "-2/-3", "above_valence_band_eV": 0.45, "below_conduction_band_eV": 0.51}], "formation_energy_with_fermi_level_at_valence_band_top_eV": {"0": 7.91, "-1": 7.92, "-2": 8.02, "-3": 8.47}, "formation_energy_with_fermi_level_in_mid_gap_eV": 7.03, "growth_for_these_energies": {"chemical_potentials_from_elements_at_0_K_eV": {"N": -0.78, "W": -0.23}, "in_equilibrium_with": ["the phases into which the crystal would decompose, in its place", "elemental Zn", "solid W₂N₃ from the Materials Project", "solid Zn₃WN₄ from the Materials Project"]}, "unpaired_electrons": {"-1": 0, "-2": 1, "-3": 0}, "capture_of_a_carrier": {"charge_before": -2, "captures": "electron", "zero_phonon_line_eV": 0.51, "relaxation_energy_eV": 0.26, "mean_phonon_energy_meV": 54, "huang_rhys_factor": 4.7, "classical_barrier_to_nonradiative_capture_eV": 0.06, "emission_peak_if_radiative_eV": null, "emission_width_at_300_K_eV": null}}, "structure": {"cell": {"a": 2.904, "c": 10.768}, "sites": [["Zn", "2a", 0, 0, 0], ["W", "2c", "1/3", "2/3", 0.25], ["N", "4f", "1/3", "2/3", 0.6294]], "relaxed_in": "r²SCAN", "starting_structure": "a calculated one from the Open Quantum Materials Database"}, "ground_state": {"method": "r²SCAN", "program": "our DFT code", "energy_above_hull_meV_per_atom": 35, "magnetic_order": "none"}, "notes_on_the_results": {"notes": ["Aligned by the mean electrostatic potential, HSE06's valence-band top lies 0.26 eV below r²SCAN's, and its conduction-band bottom 0.21 eV above r²SCAN's, whose gap is 0.48 eV with the supercell's settings. These values leave out spin–orbit coupling, which hardly changes the ground state's gap. Unless it is said below, a deep level stays put while those edges move, so its depth changes by that edge's shift.", "The level (0/−1) is shallow: no deeper state of its hole was found by a search that began in PBEsol, and a hydrogen-like model with a calculated band mass of 0.62 free-electron masses binds it by roughly 0.01 eV.", "At a charge of −1, it has 1 N at 1.37 Å, where W had 6 N at 2.12 Å (of which 5 N are now 2.32 to 2.99 Å away), and lies 0.9 Å off the site. At a charge of −2, with one unpaired electron and 70% of the atoms' spin on two W, it has 1 N at 1.39 Å, where W had 6 N at 2.12 Å (of which 5 N are now 2.32 to 2.99 Å away), and lies 0.9 Å off the site. At a charge of −3, it has 2 N at 1.40 to 2.32 Å, where W had 6 N at 2.12 Å (of which 4 N are now 2.65 to 2.99 Å away), and lies 0.9 Å off the site.", "By these energies the crystal can't form from N₂ at 1000 K and 1 bar (−1.03 eV for N), so, of the growths that its competing phases allow, the one that needs the least of that gas is taken, whether or not it is the best. These energies put the crystal 35 meV per atom above its competing phases of other formulas, so it is taken as level with them, which narrows the chemical potentials' range or fixes them.", "At a charge of −2 the defect can capture an electron from the conduction-band bottom, which frees 0.51 eV. The atoms then move, by 1.4 amu^½ Å in mass-weighted distance, and give 0.26 eV to phonons, so the emission peaks at 0.25 eV. Of that relaxation, 0.12 eV is the correction for the cell's size, mostly for the ions' polarisation beyond it. The motion and its forces are only those within the cell. By the forces that set off that motion, the phonons' mean energy is 54 meV, and so the Huang–Rhys factor is 4.7. That makes the band 0.28 eV wide at half its height in the cold, and 0.32 eV at 300 K. The two states' parabolas cross 0.06 eV up, which is the classical barrier to capture without light. Any error in HSE06's gap passes into these energies. Stiff modes rule the phonons' mean energy, so the Huang–Rhys factor is a lower bound. By these energies so much of what the capture frees goes to phonons that it would hardly give light, so its peak and width are only for information. In our tests in GaN, this method's emission peaks were 0.15 to 0.9 eV too low.", "These numbers aren't settled, and are only for information. With the Fermi level at the valence-band top, the formation energy came out at 9.41 eV at a charge of +1.", "The remaining notes are on the crystal's structure and ground state.", "Another structure of this formula, one built by analogy with a form of ZnMoN₂, in space group P6_3mc, lies 24 meV per atom below the crystal.", "In r²SCAN, a gap as narrow as this crystal's is often half the real one, or less."], "on_the_method": {"known_error": "This sort of defect wasn't checked systematically, but donors' levels deeper than 0.1 eV were 0.4 eV from measured ones on average, and anion vacancies' 0.6 eV; formation energies were 0.5 eV off for Schottky and Frenkel pairs, nearly all in halides, and a like calculation of neutral oxygen vacancies was 0.8 eV off."}}, "run_times": {"this_property": ["Our DFT code, r²SCAN single point (8 atoms, 192 k-points): 8 s on 4 vCPUs (Intel Xeon Platinum 8375C).", "Our DFT code, HSE06 single point with band energies (8 atoms, 243 k-points, bands at 2 k-points): 37 s on 16 vCPUs (AMD EPYC).", "Our DFT code, HSE06 single point (8 atoms, 243 k-points): 33 s on 16 vCPUs (Intel Xeon).", "Our DFT code, r²SCAN single point with band energies (8 atoms, 300 k-points, bands at 4 k-points): 6 s on 4 vCPUs (AMD EPYC).", "Our DFT code, r²SCAN DFPT Γ-point phonons, permittivity and Born charges with their ground state (8 atoms, 243 k-points, further k-points of its own for the field's response): 15 s on 16 vCPUs (AMD EPYC).", "pydefect, finite-size charge corrections, 24 runs: 2 to 3 s each on 4 vCPUs, summing to 52 s.", "Its runs, timed or not, include those on the perfect crystal, and any on an element, but not those behind its hull of competing phases."]}}